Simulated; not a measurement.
{"formula": "Ta3N5", "space_group": "Cmcm", "property": "a dopant's or impurity's charge states, levels and formation energy", "of": {"defect": "interstitial Li"}, "series": ["Guests between the atoms in Ta3N5 (Cmcm)", "Li between the atoms in different crystals"], "results": {"r²SCAN": {"method": {"name": "r²SCAN supercell at one k-point, searched from several starting structures in PBEsol, corrected for its size, and set against HSE06's band edges, with the energies of the states that are stable or nearly so from a larger supercell of 160 atoms", "program": "VASP 6.6.1 for the supercells and the alignment of the band edges, and our DFT code for the host's permittivities, gap in HSE06 and competing phases, with our own scripts for the search, the relaxations and the size correction", "known_error": "As it's run here, against 10 measured levels of interstitials (all in Si or Ge), this method was 0.08 eV off on average, or 7% of the gap (18% at worst), where guessing mid-gap is 27% off. Any that it didn't find in the gap (2) count as at its edge. That passed our mark. The tests of the method as it's run here weren't blind: the calculation, and our rules for which values count, were refined after results on those cases had been seen, though nothing was fitted to them. Formation energies were checked only for 8 interstitial 3d metals in Si, and were 0.43 eV (16%) from measured ones on average, and mostly too low.", "formation_energies": "They are VASP's, all lowered by 0.01 eV, which is our DFT code's difference from it on single points at a charge of +1, each with its own elements. That is because VASP's PAW files here are lighter."}, "values": {"host_band_gap_in_HSE06_eV": 2.27, "stable_charges": [1, 0], "transition_levels": [{"charges": "+1/0", "rests_on": "a hydrogen-like model with r²SCAN's band mass", "above_valence_band_eV": 2.27, "below_conduction_band_eV": 0.0, "kind": "shallow donor"}], "formation_energy_with_fermi_level_at_valence_band_top_eV": {"+1": -1.37, "0": 0.9}, "formation_energy_with_fermi_level_in_mid_gap_eV": -0.24, "growth_for_these_energies": {"chemical_potentials_from_elements_at_0_K_eV": {"Li": -1.81}, "in_equilibrium_with": ["solid Ta₃N₄ (structure from our own calculations)", "solid LiTa₃N₄ from the Materials Project"]}}, "bader_charges": {"method": "Bader's partition of r²SCAN's density in our DFT code, on VASP's structures and spins, in units of e. They are usually much smaller than formal charges.", "by_the_cell's_charge": {"+1": {"guest": 0.9, "nearest_neighbours": [{"element": "N", "count": 7, "mean_charge": -1.65, "in_the_perfect_crystal": -1.61}]}}}, "second_code": {"method": "Our DFT code repeated the stable states in r²SCAN as single points on VASP's structures and spins, with its own PAW files and its own energies of the elements. It then searched each for a lower electronic state, with the spin free and the atoms held. The structures, the band edges, any change in a larger supercell and any hydrogen-like estimate are taken from the first calculation, so those aren't checked.", "formation_energy_from_the_elements_in_mid_gap": {"VASP_eV": -2.04, "dft_eV": -2.05, "difference_as_percent": -0.3}, "search_by_charge": {"+1": "It found no state more than 0.05 eV lower."}}}, "HSE06": {"method": {"name": "HSE06 supercell at one k-point, with the atoms relaxed from where r²SCAN left them after a search in PBEsol, and corrected for its size, with r²SCAN's changes of energy in a larger supercell of 160 atoms", "program": "Our DFT code, after the semilocal runs in VASP 6.6.1, with our own scripts for the search, the relaxations and the size correction", "known_error": "As it's run here, against 9 measured levels of interstitials (all in Si or Ge), this method was 0.13 eV off on average, or 12% of the gap (28% at worst), where guessing mid-gap is 26% off. Any that it didn't find in the gap (2) count as at its edge. That missed our pass mark, since it lacked over a fifth of the levels. It gave no value for 1 more. The tests of the method as it's run here weren't blind: the calculation, and our rules for which values count, were refined after results on those cases had been seen, though nothing was fitted to them."}, "values": {"host_band_gap_eV": 2.27, "stable_charges": [1, 0], "transition_levels": [{"charges": "+1/0", "rests_on": "a hydrogen-like model with r²SCAN's band mass", "above_valence_band_eV": 2.27, "below_conduction_band_eV": 0.0, "kind": "shallow donor"}]}}, "DD-RSH-CAM": {"method": {"name": "DD-RSH-CAM supercell at one k-point, with the atoms relaxed from where r²SCAN left them after a search in PBEsol, and corrected for its size, with r²SCAN's changes of energy in a larger supercell of 160 atoms", "program": "Our DFT code, after the semilocal runs in VASP 6.6.1, with our own scripts for the search, the relaxations and the size correction", "known_error": "As it's run here, against 9 measured levels of interstitials (all in Si or Ge), this method was 0.23 eV off on average, or 20% of the gap (54% at worst), and mostly too high, where guessing mid-gap is 26% off. Any that it didn't find in the gap (2) count as at its edge. That missed our pass mark, since it lacked over a fifth of the levels. It gave no value for 1 more. The tests of the method as it's run here weren't blind: the calculation, and our rules for which values count, were refined after results on those cases had been seen, though nothing was fitted to them."}, "values": {"host_band_gap_eV": 2.31, "stable_charges": [1, 0], "transition_levels": [{"charges": "+1/0", "rests_on": "a hydrogen-like model with r²SCAN's band mass", "above_valence_band_eV": 2.31, "below_conduction_band_eV": 0.0, "kind": "shallow donor"}]}}}, "agreement": "The functionals r²SCAN, HSE06 and DD-RSH-CAM agree that this defect can turn positive (a donor level), and that it is stable at a charge of +1 and 0. A level counts here however deep it is, and needn't dope the crystal. The one level that can be compared is (+1/0): r²SCAN, HSE06 and DD-RSH-CAM make it shallow by the same hydrogen-like model, and differ by under 1% of the gap. These results aren't independent: the hybrids start from r²SCAN's structures and spins, or from each other's, and try no other charge, and r²SCAN takes HSE06's band edges.", "formation_energy_from_the_elements_in_mid_gap": {"about": "The guest comes from its element at 0 K, and any atom that it replaces returns to its own, so no compound limits their chemical potentials. The Fermi level is in the middle of HSE06's gap, and each method has its own lowest charge there. The elements have r²SCAN's structures and magnetic orders in each method, but for weak moments and moves worth under 0.05 eV, and any change that r²SCAN found in a larger supercell is added in each. Unless it's noted otherwise, the r²SCAN and rev-vdW-DF2 values are VASP's, shifted by our DFT code's difference from it on single points in r²SCAN. The HSE06 value comes from the same code and supercells as its levels, with no dispersion forces. The rev-vdW-DF2 value comes from single points in VASP on r²SCAN's structures and spins, at each charge within 0.5 eV of the lowest in r²SCAN. HSE06's and rev-vdW-DF2's formation energies haven't been checked against measurements.", "r²SCAN": {"program": "VASP, shifted towards our DFT code", "charge": 1, "energy_eV": -2.05}, "HSE06": {"program": "our DFT code", "charge": 1, "energy_eV": -2.05, "by_charge_with_fermi_level_at_valence_band_top_eV": {"+1": -3.18}}, "rev-vdW-DF2": {"program": "VASP, shifted towards our DFT code", "charge": 1, "energy_eV": -2.03}, "agreement": {"on_the_sign": "they agree", "spread_eV": 0.02, "spread_as_percent_of_the_mean_size": 1}}, "explaining_quantities": {"about": "These are for the first supercell, and the charges that came out stable, except those whose energy is only an estimate. Each functional relaxes from the last one's structure, and stops once it's predicted to gain under 8 meV more (16 in r²SCAN, after its first step), so distances may be a few hundredths of an Å off its own minimum, or still the last one's. One k-point can split bonds that should be equal, by as much as 6% for a soft centre in a narrow gap, and so a splitting of that size doesn't show a real distortion. A guest's move off its site may be false too. Orbitals are Kohn–Sham ones at the supercell's one k-point, which misses the band edges, and count from that functional's own valence-band top with no correction for the cell's charge, so they aren't transition levels. The nearest atoms needn't all be bonded.", "host_band_edges_on_r²SCAN's_structure_with_the_mean_potentials_aligned": {"r²SCAN": {"valence_band_top_eV": 0.0, "conduction_band_bottom_eV": 1.58}, "HSE06": {"valence_band_top_eV": -0.42, "conduction_band_bottom_eV": 1.85}}, "host_static_permittivity_in_r²SCAN_principal_values": [33.6, 38.1, 57.0], "r²SCAN": {"moments_and_shares": "within VASP's atomic spheres", "by_charge": {"+1": {"no_atom_moved_in_this_functional": true, "nearest_atoms_Å": {"N": [2.27, 2.28, 2.3, 2.31, 2.65, 2.67, 2.67], "Ta": [2.82]}, "largest_move_of_a_host_atom_Å": 0.14, "the_cell's_moment_μB": 0, "highest_filled_orbital": {"eV": -0.25, "percent_on_the_guest": 0}, "lowest_empty_orbital": {"eV": 2.08, "percent_on_the_guest": 0}}}}, "HSE06": {"moments_and_shares": "Hirshfeld's and Voronoi's, in our DFT code", "by_charge": {"+1": {"no_atom_moved_in_this_functional": true, "nearest_atoms_Å": {"N": [2.27, 2.28, 2.3, 2.31, 2.65, 2.66, 2.68], "Ta": [2.82, 2.84]}, "largest_move_of_a_host_atom_Å": 0.14, "the_cell's_moment_μB": 0, "highest_filled_orbital": {"eV": -0.27, "percent_on_the_guest": 0}, "lowest_empty_orbital": {"eV": 2.8, "percent_on_the_guest": 0}}}}, "DD-RSH-CAM": {"moments_and_shares": "Hirshfeld's and Voronoi's, in our DFT code", "by_charge": {"+1": {"no_atom_moved_in_this_functional": true, "nearest_atoms_Å": {"N": [2.27, 2.28, 2.3, 2.31, 2.65, 2.66, 2.68], "Ta": [2.82, 2.84]}, "largest_move_of_a_host_atom_Å": 0.14, "the_cell's_moment_μB": 0, "highest_filled_orbital": {"eV": -0.27, "percent_on_the_guest": 0}, "lowest_empty_orbital": {"eV": 2.84, "percent_on_the_guest": 0}}}}}, "structure": {"host": {"relaxed_in": "r²SCAN", "relaxed_by": "our DFT code", "cell": {"a": 3.872, "b": 10.262, "c": 10.298}, "sites": [["Ta", "4c", 0, 0.1966, 0.25], ["Ta", "8f", 0, 0.1334, 0.56], ["N", "4c", 0, 0.763, 0.25], ["N", "8f", 0, 0.047, 0.1187], ["N", "8f", 0, 0.3079, 0.0741]], "starting_structure": "a measured one from the Crystallography Open Database"}, "defect_in_r²SCAN": {"supercell_vectors_Å": [[0.0, -10.262, 0.0], [0.0, 0.0, 10.298], [-9.681, -5.131, 0.0]], "the_16_nearest_atoms_from_the_guest_by_charge_Å": {"+1": [["N", 1.79, 0.47, 1.31], ["N", -1.8, 0.46, 1.31], ["N", 1.81, 0.47, -1.35], ["N", -1.82, 0.46, -1.35], ["N", -0.01, -1.97, 1.77], ["N", -0.01, 2.67, -0.02], ["N", -0.01, -1.97, -1.81], ["Ta", 1.94, 2.05, -0.02], ["Ta", -1.98, 2.05, -0.02], ["Ta", 1.94, -1.39, 1.96], ["Ta", -1.95, -1.39, 1.96], ["Ta", 1.94, -1.39, -1.99], ["Ta", -1.94, -1.39, -1.99], ["N", 1.92, -2.45, -0.02], ["N", -1.94, -2.45, -0.02], ["Ta", -0.02, -3.16, -0.02]]}}}, "notes": {"on all the methods": ["Charges from +1 to −1 were calculated, in a supercell of 80 atoms whose images lie 10.3 Å apart. There, at one mean-value k-point, away from Γ, VASP relaxed 18 defect structures with PBEsol, and then, with r²SCAN, the best at each charge that the defect held. A relaxation stops, often at its first step in the second functional, once it is predicted to gain under 4 meV more in the first or 8 meV in the second (16 after its first step), and that gain is counted. One that runs out of steps may have up to 50 meV left. The size correction (after Kumagai and Oba) uses a static permittivity of 34 to 57 by axis. Of the structures in PBEsol, 4 began from random places, at a charge of +1. Where PBEsol left other forms near the best there, the lowest few were relaxed in r²SCAN too. That stage found no clearly lower state that is counted.", "Only its likeliest places and some random ones were calculated, so a lower one may have been missed.", "A guest that takes a host atom's site, and leaves that atom between the others, can count as this defect too, but the search often misses such forms. The values aren't compared with those of the two as separate defects, which may cost less.", "Only the nearest neighbours are listed, so longer bonds may be left out.", "Every value leaves out spin–orbit coupling, which in r²SCAN hardly changes the host's gap.", "The host was relaxed with its symmetry kept. On a coarser k-mesh that both codes took, VASP's gap with the supercell's PAW files differs from our DFT code's in HSE06 by −0.074 eV (−3.2%), and in DD-RSH-CAM by −0.147 eV (−6.4%). The conduction-band bottom is set by our DFT code's gap, so depths below it from VASP's cells would change by as much against VASP's own.", "DD-RSH-CAM's share of exact exchange comes from the electronic permittivity in r²SCAN, and wasn't made self-consistent. Fitted to the screening in the random-phase approximation on r²SCAN's bands, its inverse range is 1.43 Å⁻¹.", "The search can still miss a lower structure. In 91 settled defects of a random sample, twelve further random starting structures at each charge that they held lowered the least energy at some Fermi level by over 0.1 eV in 11, in r²SCAN's first supercell. The median of those falls was 0.4 eV (17% of the gap), and the largest 1.9 eV. Counting unstable charges too, 27 of 424 states fell by over 0.1 eV. This record's values include no such further random structures.", "To scale any error here, 0.1 eV is 4.4% of this crystal's gap in HSE06. The tests and other runs of ours that the methods' notes cite mostly used earlier builds of the programs."], "on r²SCAN": ["Aligned by the mean electrostatic potential, HSE06's valence-band top lies 0.42 eV below r²SCAN's, and its conduction-band bottom 0.26 eV above r²SCAN's, whose gap is 1.58 eV with the supercell's settings. Unless it is said below, a deep level stays put while those edges move, so its depth changes by that edge's shift.", "With r²SCAN, VASP also relaxed the states that are stable or nearly so in a larger supercell, of 160 atoms whose images lie 12.9 Å apart, and corrected them likewise. That changed their energies by −0.01 eV at +1. The results include those changes, while the structures are the first cell's. Any other charge takes the change of the nearest one that was repeated. Counting from the valence-band top, the first cell alone gave (+1/0) shallow, under 0.01 eV from the conduction-band bottom by a hydrogen-like model.", "The level (+1/0) is shallow: no deeper state of its electron was found by a search that began in PBEsol, and a hydrogen-like model with a calculated band mass of 0.46 free-electron masses binds it by under 0.01 eV.", "At a charge of +1, it has 7 N at 2.27 to 2.67 Å.", "By these energies the crystal can't form from N₂ at 1000 K and 1 bar (−1.03 eV for N), so the growth that needs the least of that gas is taken, whether or not it is the best. From its element at 0 K, whatever else that would form, it costs 1.81 eV less.", "With the Fermi level less than 1.37 eV above the valence-band top its energy is below zero, so it would form until it had pushed the Fermi level back.", "The chemical potentials rest on energies at 0 K in r²SCAN, by our DFT code, of the elements, the host and any competing phases, each relaxed within its symmetry and searched for lower magnetic states in small cells. Those phases were picked from lists of known and predicted crystals by earlier calculations and learned potentials' estimates, so one may have been missed. Unmeasured cells that seem to be only the host with a little of the guest weren't counted.", "The potentials depend on a compound of which our lists have no measured structure. If it isn't really so stable, the defect would usually cost less."], "on HSE06": ["Our DFT code then relaxed the perfect cell and two of the defect's structures in HSE06, on the same lattice. The perfect cell's atoms moved by up to 0.01 Å, which gained 0.03 eV, and the defect's structures were given the same moves beforehand. The valence-band top and the gap of 2.27 eV are HSE06's by our DFT code for the crystal's own cell, whose atoms were relaxed likewise, but on a k-mesh and with its symmetry kept. That hardly changed the gap.", "At each structure's end our DFT code searched for a lower electronic state, with the net spin free. The atoms were held in that search, so it can miss a state that is lower only once they have moved. For the states that count it found none more than 0.03 eV lower.", "With r²SCAN, VASP also relaxed the states that are stable or nearly so in a larger supercell, of 160 atoms whose images lie 12.9 Å apart, and corrected them likewise. That changed their energies by −0.01 eV at +1. HSE06 wasn't run in that cell, and its energies at those charges are given the same changes. Any other charge takes the change of the nearest one that was repeated.", "As the Fermi level rises through the gap, the defect's charge goes from +1 to 0. (+1/0) is shallow: no deeper state of its electron was found, and a hydrogen-like model with a calculated band mass of 0.46 free-electron masses binds it by under 0.01 eV. No negative state was found to be stable in the gap.", "Counting from the valence-band top, the study from r²SCAN's energies, in the same gap, has (+1/0) shallow, under 0.01 eV from the conduction-band bottom by a hydrogen-like model.", "At a charge of +1, it has 7 N at 2.27 to 2.68 Å.", "In HSE06 some of the charge is in a band at a charge of 0, so that state is left out.", "The defect's own relaxation in HSE06 gained 0.00 eV at +1.", "These further numbers aren't settled. A state at a charge of 0 isn't counted, since some of the charge is in a band. If it is counted, then by HSE06's own states, at +1 and 0, (+1/0) lies 0.34 eV inside the conduction band. The energy of so spread an electron depends on the cell. At its one k-point, the perfect crystal's lowest empty level lies 0.55 eV above the conduction-band bottom, and the electron gains up to 0.13 eV by exchange with itself.", "A shallow level's depth isn't the hybrid's own, since the model takes the mass and permittivity that the study in r²SCAN used."], "on DD-RSH-CAM": ["Our DFT code then relaxed the perfect cell and two of the defect's structures in DD-RSH-CAM, on the same lattice. The perfect cell's atoms moved by up to 0.01 Å, which gained 0.04 eV, and the defect's structures were given the same moves beforehand. The valence-band top and the gap of 2.31 eV are DD-RSH-CAM's by our DFT code for the crystal's own cell, whose atoms were relaxed likewise, but on a k-mesh and with its symmetry kept. That widened the gap by 0.01 eV. DD-RSH-CAM's share of exact exchange falls from 100% at short range to 11% at long range, which is the inverse of the crystal's electronic permittivity, and is half way between at 0.3 Å. Where a band edge is made of d levels whose shell isn't full, DD-RSH-CAM's gap can be far too wide: by 1 to 3 eV in the monoxides from MnO to NiO (Liu et al., 2020, J. Phys.: Condens. Matter 32, 015502). In our tests it is 0.7 eV too wide in TiO₂, whose shell is empty, and in LiCoO₂, whose cobalt has no moment, it is 6.5 eV where HSE06 gives 4.2.", "At each structure's end our DFT code searched for a lower electronic state, with the net spin free. The atoms were held in that search, so it can miss a state that is lower only once they have moved. For the states that count it found none more than 0.03 eV lower.", "With r²SCAN, VASP also relaxed the states that are stable or nearly so in a larger supercell, of 160 atoms whose images lie 12.9 Å apart, and corrected them likewise. That changed their energies by −0.01 eV at +1. DD-RSH-CAM wasn't run in that cell, and its energies at those charges are given the same changes. Any other charge takes the change of the nearest one that was repeated.", "As the Fermi level rises through the gap, the defect's charge goes from +1 to 0. (+1/0) is shallow: no deeper state of its electron was found, and a hydrogen-like model with a calculated band mass of 0.46 free-electron masses binds it by under 0.01 eV. No negative state was found to be stable in the gap.", "Counting from the valence-band top, the study from r²SCAN's energies, in HSE06's gap of 2.3 eV, has (+1/0) shallow, under 0.01 eV from the conduction-band bottom by a hydrogen-like model.", "At a charge of +1, it has 7 N at 2.27 to 2.68 Å.", "In DD-RSH-CAM some of the charge is in a band at a charge of 0, so that state is left out.", "The defect's own relaxation in DD-RSH-CAM gained 0.00 eV at +1.", "These further numbers aren't settled. A state at a charge of 0 isn't counted, since some of the charge is in a band. If it is counted, then by DD-RSH-CAM's own states, at +1 and 0, (+1/0) lies 0.27 eV inside the conduction band. The energy of so spread an electron depends on the cell. At its one k-point, the perfect crystal's lowest empty level lies 0.55 eV above the conduction-band bottom, and the electron gains up to 0.19 eV by exchange with itself.", "A shallow level's depth isn't the hybrid's own, since the model takes the mass and permittivity that the study in r²SCAN used."]}, "run_times": ["HSE06 single point, with a search for lower states, in our DFT code (80 atoms): 908 s on 8 vCPUs (Intel Xeon).", "HSE06 relaxation, with a search for lower states, in our DFT code, 3 runs (80 to 81 atoms): 572 to 1,620 s each on 8 vCPUs (AMD EPYC, Intel Xeon).", "HSE06 band edges of the host in our DFT code (16 atoms): 33 s on 16 vCPUs (AMD EPYC).", "HSE06 relaxation of the host's own cell in our DFT code (16 atoms): 104 s on 8 vCPUs (AMD EPYC).", "HSE06 band edges of the host in our DFT code (16 atoms): 78 s on 8 vCPUs (AMD EPYC).", "DD-RSH-CAM single point, with a search for lower states, in our DFT code (80 atoms): 1,147 s on 8 vCPUs (AMD EPYC).", "DD-RSH-CAM relaxation, with a search for lower states, in our DFT code, 3 runs (80 to 81 atoms): 620 to 1,919 s each on 8 vCPUs (AMD EPYC).", "DD-RSH-CAM band edges of the host in our DFT code (16 atoms): 43 s on 16 vCPUs (AMD EPYC).", "DD-RSH-CAM relaxation of the host's own cell in our DFT code (16 atoms): 138 s on 8 vCPUs (AMD EPYC).", "DD-RSH-CAM band edges of the host in our DFT code (16 atoms): 245 s on 8 vCPUs (Intel Xeon).", "HSE06 single point of a reference in our DFT code (1 atoms): 15 s on 8 vCPUs (Intel Xeon).", "r²SCAN single point, with a search for lower states, in our DFT code, 2 runs (80 to 81 atoms): 103 to 110 s each on 8 vCPUs (AMD EPYC, Intel Xeon).", "r²SCAN single point of a reference in our DFT code (1 atoms): 6 s on 8 vCPUs (Intel Xeon)."]}